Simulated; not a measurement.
{"material": "amorphous Ta₇₀Si₃₀ oxide", "nominal_atomic_percent": {"O": 70.15, "Si": 8.96, "Ta": 20.9}, "how_its_cells_were_made": "The learned potential PET-MAD-S 1.6 cooled 6 melts of about 100 atoms (starting temperature 4300 to 4500 K) at 95 to 99 K/ps, with its pressure corrected to DFT's, to 45% of their starting temperature, and then to 300 K in a few ps. VASP, in r²SCAN+rVV10 without spin, then relaxed each glass's atoms and volume at 0 K. Springs kept the hot anions from pairing. So fast a quench leaves more disorder than a real glass has, and the composition may really crystallise or unmix.", "cell": "Number 6 of 6. One cell's values scatter about the glass's.", "atoms_in_the_cell": {"O": 73, "Si": 9, "Ta": 22}, "structure": {"method": "A learned potential's quench, last relaxed in r²SCAN+rVV10 by our DFT code.", "cubic_cell_side_angstrom": 11.419, "positions_angstrom": {"O": [[2.03, 6.18, 0.14], [6.28, 11.23, 0.01], [0.4, 6.16, 8.17], [4.4, 7.48, 11.28], [9.95, 4.27, 8.88], [5.04, 1.85, 0.97], [10.13, 5.76, 5.27], [6.41, 5.94, 10.76], [0.03, 11.15, 4.03], [3.68, 11.08, 0.4], [10.24, 3.35, 3.64], [10.67, 3.38, 6.78], [6.09, 10.87, 3.35], [1.47, 2.68, 8.28], [4.02, 3.63, 8.6], [4.65, 6.47, 8.58], [9.65, 5.53, 2.48], [7.37, 10.31, 6.58], [2.87, 3.74, 2.0], [11.03, 8.21, 6.6], [10.5, 0.03, 1.38], [6.65, 6.96, 6.9], [8.94, 5.21, 11.16], [0.93, 10.6, 11.17], [1.6, 8.84, 4.79], [0.22, 7.08, 3.13], [9.41, 3.15, 1.17], [9.41, 8.46, 2.14], [3.94, 4.68, 11.0], [2.95, 6.76, 3.59], [2.48, 8.49, 1.21], [0.2, 4.15, 1.19], [8.8, 10.91, 10.78], [1.52, 9.64, 7.36], [0.59, 4.34, 10.18], [3.1, 10.01, 3.03], [1.59, 0.72, 2.14], [5.13, 8.28, 5.12], [10.2, 10.99, 6.39], [2.47, 2.6, 10.76], [6.84, 3.78, 0.75], [3.36, 1.71, 3.73], [8.73, 2.59, 10.06], [0.88, 2.42, 4.75], [2.31, 8.5, 10.06], [1.38, 4.67, 6.39], [7.17, 6.29, 1.61], [8.87, 11.2, 4.03], [9.3, 6.94, 7.88], [3.8, 1.18, 7.26], [8.1, 10.69, 1.91], [8.18, 7.14, 4.62], [6.64, 3.95, 8.96], [11.08, 11.07, 9.14], [7.22, 1.16, 4.83], [4.67, 1.2, 9.89], [8.12, 4.54, 6.77], [2.47, 11.33, 8.92], [5.37, 8.42, 2.34], [3.39, 6.63, 6.31], [3.71, 4.13, 4.57], [7.33, 1.65, 2.3], [4.28, 9.28, 7.6], [0.55, 9.55, 2.21], [1.05, 4.96, 3.97], [1.73, 11.38, 5.79], [4.2, 10.69, 5.38], [10.33, 8.96, 4.37], [7.21, 8.87, 0.13], [11.17, 8.47, 9.2], [11.08, 1.94, 10.79], [5.39, 3.38, 2.91], [8.19, 1.64, 7.46]], "Si": [[6.22, 2.66, 1.73], [4.91, 0.63, 11.36], [7.44, 0.41, 3.35], [10.86, 7.44, 8.0], [7.62, 10.45, 0.37], [10.28, 4.05, 2.18], [3.82, 3.18, 3.22], [7.46, 5.22, 0.39], [2.78, 7.58, 11.3]], "Ta": [[5.07, 4.95, 9.54], [9.71, 7.15, 3.47], [2.57, 5.48, 4.99], [4.84, 7.62, 6.93], [3.21, 10.86, 7.01], [8.36, 6.32, 6.38], [10.07, 10.22, 2.77], [8.27, 3.27, 8.35], [1.7, 8.13, 3.1], [6.03, 7.62, 0.83], [2.13, 4.2, 0.27], [1.62, 0.94, 4.12], [10.19, 3.7, 10.87], [0.13, 9.85, 5.74], [11.17, 4.13, 5.1], [0.39, 4.23, 8.13], [4.8, 9.68, 3.9], [8.35, 0.24, 6.1], [3.16, 1.98, 8.95], [10.58, 0.19, 10.89], [2.1, 10.58, 1.31], [1.14, 9.82, 9.25]]}}, "density": {"method": "The volume that VASP's r²SCAN+rVV10 gave after the learned potential's quench.", "known_error": "It was 4% from the measured density (root mean square) in 45 oxide glasses and dense films.", "g_per_cm3": 6.02}, "thermal_conductivity": {"method": "Calculated by the harmonic theory of Allen and Feldman, in r²SCAN+rVV10 without spin, by our plane-wave PAW DFT code. That relaxed the cell's atoms again at its volume, to 0.003 eV/Å, and found its force constants by perturbation theory, at 500 eV and Γ. They were interpolated to 4×4×4 wavevectors, with the long-ranged forces of the Born charges. A mode's diffusivity sums its couplings to the others by the heat flux, and we gave that sum's delta function a Gaussian's standard deviation of 1.2 meV, which is four spacings of the lower half of the modes. The modes have Bose–Einstein statistics, and the structure is frozen at every temperature. Anharmonicity, the long free paths of sound waves, any electrons' heat and a film's interfaces are left out.", "known_error": "It usually reads low, and it failed its check on films. For about 55 bulk oxide glasses at room temperature, it gave a median 0.8 of the measured value, and 0.65 to 1.1 for eight in ten. About a quarter of those were measured as diffusivities, which we multiplied by our own heat capacities. For 19 oxide and nitride films the median was 0.8 too, but that range was 0.5 to 1.6, and it predicted the changes between one laboratory's films no better than assuming none. In–Zn and In–Ga–Zn oxides read 0.45 to 0.75, and no oxide of Hf or Zr could be checked. Other temperatures are nearly unchecked, and the cold values can be much lower still, as Si₃N₄'s was at 100 K.", "at_300_k_w_per_m_k": 0.592, "along_x_y_and_z_at_300_k_w_per_m_k": [0.597, 0.605, 0.574], "by_temperature_w_per_m_k": {"100 K": 0.311, "150 K": 0.415, "200 K": 0.49, "250 K": 0.548, "300 K": 0.592, "400 K": 0.654, "500 K": 0.692, "600 K": 0.717}}, "dielectric_response": {"method": "Perturbation theory in r²SCAN+rVV10 by our DFT code, on a shifted 2×2×2 mesh, with the ions' part from the harmonic modes at Γ. One soft mode can dominate that part in a cell.", "known_error": "These weren't themselves checked against measurements. In 356 oxide cells both constants were a median 2% above those of a method in VASP, whose static constant erred by about 25% against measured oxides. That one was 1.6 to 1.8 times too high for five of nine films with much La or Zr, and only 0.4 to 0.6 of the four highest measured constants, those of Nb₂O₅, SrTa₂O₆, LaLuO₃ and a bismuth borate.", "electronic_dielectric_constant": 3.58, "static_dielectric_constant": 12.6, "mean_born_charges_e": {"O": -2.22, "Si": 3.93, "Ta": 5.78}}, "run_times": ["r²SCAN+rVV10 relaxation, perturbation theory with a field and Allen–Feldman sums in our DFT code (104 atoms): 588 s on 16 vCPUs (AMD EPYC)."]}